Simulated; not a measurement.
{"step": "Cu(CH3N(CH3)CH2C(CH3)O)* → Cu* + CH3N(CH3)CH2C(CH3)O*", "face": "θ-CuAl₂(101)", "about": "Part of a network of reactions for the thermal atomic layer deposition of CuAl2 on itself. The slab was cut from the crystal at rev-vdW-DF2's lattice (a = 6.044, c = 4.870 Å), and is 6.3 Å thick, with its lowest 42% of atoms held and Al and Cu outermost. In rev-vdW-DF2 its surface energy is 20% above that of the lowest face that was tried, (001), at chemical potentials midway between those of the film's equilibria with its two neighbouring solids. In rev-vdW-DF2's tests of this slab with Cl, CO and an adatom, a finer k-mesh than the energies' moved an energy of adsorption by up to 0.03 eV (2.5%), a wider cell (where the site was the same) by 0.01 eV (1.1%), and more held layers by 0.11 eV (10.4%), where the percentages are of those energies' mean size. By rev-vdW-DF2's static energies this ending would take up more Al even at the film's Al-poor limit, so a lone fragment here binds to a face that would probably be partly covered. The film is taken to be this form of the crystal, though it may grow in another, or be amorphous.", "method": "Plane-wave PAW DFT in our DFT code. rev-vdW-DF2 made the structures and vibrations, from starts that learned potentials proposed, and r²SCAN+rVV10, optB88-vdW and RPBE are single points on those structures. optB88-vdW is close kin to rev-vdW-DF2, so their agreement shows little, and RPBE has no dispersion, so it binds large fragments too weakly. A star marks what is adsorbed. Each fragment is alone in its cell on a clean face, where a film that grows is crowded and rough. Energies are electronic, with no zero-point energy unless they say so. The slab is Al48Cu24, with its lowest 30 atoms held, in a cell of 1.41 nm² by 25 Å, with a dipole correction. Its k-mesh is 2×2 shifted for structures and 3×3 shifted for energies, which are extrapolated from a Gaussian smearing of 0.2 eV. Each energy had a search for lower electronic states. rev-vdW-DF2's also tested for a magnet, and the other methods have spin only where it found one. Wavenumbers are with the slab held still, so by the reduced mass the stretch of a bond to one of its atoms is too low, by up to about half where that atom is much the lighter. Reactants and products are each at their lowest found, and apart, from runs that aren't among those timed here. Atoms count as bonded within 1.22 times the sum of their covalent radii plus 0.1 Å, and hollows of different stacking aren't told apart.", "search": "The learned potential PET-MAD began 32 scans, and refined the lowest, which it also tried at 24 other places. Another learned potential climbed from 32 copies of the lowest tops. DFT tried 3 of the lowest paths, and a lower one may exist. Moves between sites and conformers are taken to be faster than the step. One calculator jumped between all these structures, which is the likely cause of any warning on its trajectory's energy.", "known_errors": ["Against 15 barriers of small molecules on Ru, Rh, Ir and NiAl, derived from measurements (three are those of functionals that match molecular beams, one of them RPBE), the mean absolute error was 0.41 eV (46% of the mean size) in rev-vdW-DF2, 0.50 (55%) in r²SCAN+rVV10, 0.35 (39%) in optB88-vdW and 0.16 (18%) in RPBE. On average rev-vdW-DF2 put the 7 from the gas 0.56 eV (77%) too low, the 5 splittings on the surface 0.29 eV (31%) too low and the 3 recombinations 0.28 eV (22%) too high. In rev-vdW-DF2, 29 differences between them of over 0.2 eV (0.87 on average) were 58% off, and 86% had the right sign. So rev-vdW-DF2 missed our pass mark (0.2 eV and 25%, with differences under 50% off and 85% right in sign). RPBE met it. Trends between faces are barely tested. No measured case had a halogen, a precursor or a large ligand, or was on Mo or a silicide.", "In all 26 whole reactions that were checked against tabulated enthalpies (of metal halides, carbonyls and RuO₄), all four methods put the way from the gaseous precursor to the film too far uphill, by a mean 1.6 to 1.9 eV a molecule (47% to 57% of the mean size). Their spread doesn't show this error, and how it's shared among the steps is unknown.", "A random 162 steps were searched again on PET-MAD alone, about three times as hard and from another seed. In rev-vdW-DF2 its top was over 0.1 eV lower (about 14% of a typical barrier) in 24, and that much higher in 11. Only 10 of the lower ones were converged saddles that lead to the products, and those were at most 0.5 eV lower.", "As a test of the program alone, VASP made r²SCAN+rVV10 single points on the same structures for 1099 steps of smaller fragments without spin. Its barriers differed from our DFT code's by a mean 0.004 eV (0.6% of their mean size), and by at most 0.03."], "outcome": "The top is a saddle that was converged on DFT's forces, with a negative curvature along its mode. DFT relaxations from its two sides gave the structures before and after it. Those could stop at 0.05 eV/Å, so either may be a shelf and no true minimum.", "top_above_the_reactants_eV": {"rev-vdW-DF2": 0.48, "r²SCAN+rVV10": 0.48, "optB88-vdW": 0.49, "RPBE": 0.47, "range": "0.02 eV, 4% of their mean size (0.01 eV without RPBE)"}, "reaction_energy_eV": {"rev-vdW-DF2": -0.26, "r²SCAN+rVV10": -0.38, "optB88-vdW": -0.21, "RPBE": -0.25, "range": "0.17 eV, 62% of their mean size (0.17 eV without RPBE)", "signs": "agree"}, "rates": {"about": "By transition-state theory, at kT/h over the highest in free energy of the top and the two sides, with no tunnelling, diffusion or count of equivalent paths. Where two fragments meet, a constant is per site, and is to be multiplied by both coverages. The adsorbate's atoms vibrate harmonically on a rigid slab, with imaginary modes and those under 50 cm⁻¹ raised to that, which understates the entropy of what is loosely bound.", "°C": [200, 300, 400], "forward": {"rev-vdW-DF2_zero_point_change_to_the_top_eV": -0.01, "rev-vdW-DF2_prefactor_over_the_top_at_300_°C_per_s": "2.6e+12", "log10_rate_constant_per_s": {"rev-vdW-DF2": [7.3, 8.2, 8.9], "r²SCAN+rVV10": [7.4, 8.3, 8.9], "optB88-vdW": [7.2, 8.1, 8.8], "RPBE": [7.5, 8.4, 9.0], "range": [0.3, 0.3, 0.2], "range_without_RPBE": [0.2, 0.2, 0.1]}}, "backward": {"rev-vdW-DF2_zero_point_change_to_the_top_eV": -0.01, "rev-vdW-DF2_prefactor_over_the_top_at_300_°C_per_s": "3.5e+12", "log10_rate_constant_per_s": {"rev-vdW-DF2": [4.7, 6.1, 7.1], "r²SCAN+rVV10": [3.5, 5.1, 6.2], "optB88-vdW": [5.2, 6.5, 7.4], "RPBE": [5.1, 6.4, 7.3], "range": [1.7, 1.4, 1.2], "range_without_RPBE": [1.7, 1.4, 1.2]}}}, "in_rev-vdW-DF2": {"apart": {"Cu(CH3N(CH3)CH2C(CH3)O)*": "Cu to 5 Al and 1 Cu; C to 1 Al; O to 1 Al and 1 Cu", "Cu*": "Cu to 5 Al and 1 Cu", "CH3N(CH3)CH2C(CH3)O*": "C to 1 Al and 1 Cu; O to 2 Al; N to 1 Al"}, "along_the_path": {"before": {"eV_against_the_top_on_the_structures_mesh": -0.05, "parting_Cu1–O7_Å": 2.1, "bonded": "Cu to 5 Al and 1 Cu; C to 1 Cu; O to 1 Al; N to 1 Al"}, "top": {"eV_against_the_top_on_the_structures_mesh": 0.0, "parting_Cu1–O7_Å": 2.3, "bonded": "Cu to 5 Al and 1 Cu; C to 1 Cu; O to 1 Al; N to 1 Al"}, "after": {"eV_against_the_top_on_the_structures_mesh": -0.06, "parting_Cu1–O7_Å": 3.17, "bonded": "Cu to 6 Al and 2 Cu; C to 1 Cu; O to 1 Al; N to 1 Al"}}, "at_the_top": {"bonds_to_the_slab_Å": {"Cu1–Al(s)": [2.38, 2.41, 2.47, 2.65, 2.77], "Cu1–Cu(s)": [2.82], "C6–Cu(s)": [2.09], "O7–Al(s)": [1.85], "N11–Al(s)": [2.08]}, "own_bonds_Å": {"C2–C6": 1.53, "C6–O7": 1.45, "C6–C8": 1.52, "C8–N11": 1.5, "N11–C12": 1.49, "N11–C16": 1.49}, "bader_charge_e": -2.08, "bader_charges_e": {"Cu1": -0.9, "C2": 0.0, "C6": 0.24, "O7": -1.26, "C8": 0.29, "N11": -1.13, "C12": 0.28, "C16": 0.27}, "work_function_eV": {"clean": 4.6, "with_it": 3.75}, "d_band_centre_of_the_bonded_atoms_when_clean_eV": -3.54, "largest_move_of_a_slab_atom_Å": 0.53, "wavenumbers_cm-1": "57 73 81 101 127 146 171 186 212 216 257 283 297 314 328 373 411 444 495 526 564 766 831 909 920 984 988 1014 1033 1076 1131 1137 1173 1220 1277 1329 1347 1385 1405 1414 1422 1426 1430 1436 1444 1450 2859 2880 2920 2924 2945 2985 2993 2999 3001 3025 3033", "structure_Å": "Cu1 0.00 0.00 0.04; C2 1.72 -3.59 2.40; H3 1.41 -4.60 2.72; H4 2.03 -3.02 3.30; H5 2.61 -3.70 1.76; C6 0.58 -2.84 1.70; O7 1.10 -1.54 1.34; C8 -0.54 -2.77 2.72; H9 -0.16 -2.35 3.68; H10 -0.87 -3.80 2.92; N11 -1.73 -1.96 2.32; C12 -2.99 -2.62 2.76; H13 -3.85 -2.01 2.46; H14 -2.98 -2.75 3.85; H15 -3.08 -3.61 2.27; C16 -1.67 -0.61 2.93; H17 -1.76 -0.70 4.02; H18 -0.70 -0.14 2.68; H19 -2.48 0.01 2.53; Cu(s) -0.01 -1.90 -2.04; Al(s) 1.13 0.38 -2.02; Al(s) 1.93 -1.80 -0.30; Al(s) -1.10 2.04 -0.61; Al(s) -1.67 -1.81 0.24; Al(s) 1.55 2.30 0.05; Cu(s) -0.02 -3.68 -0.13"}}, "doubts": ["Some of these results are doubtful; see the notes after them."], "notes_on_the_results": {"doubts": ["On a rigid slab the saddle has no imaginary mode, so its lowest one is left out of the rates."]}, "run_times": ["a search for a fragment's poses with the learned potential PET-MAD (91 atoms): 1,029 s on 16 vCPUs (Intel Xeon).", "a search for a step's saddles with the learned potential PET-MAD (91 atoms): 469 s on 16 vCPUs (Intel Xeon).", "rev-vdW-DF2 search for a saddle and its ends in our DFT code, with the learned potential PET-MAD choosing the steps, 2 runs (91 atoms): 561 to 751 s each on 16 vCPUs (AMD EPYC, Intel Xeon).", "rev-vdW-DF2 relaxation of a slab in our DFT code (72 atoms): 53 s on 16 vCPUs (Intel Xeon).", "rev-vdW-DF2 single point on a slab in our DFT code, with a search for lower electronic states, 3 runs (72 to 91 atoms): 18 to 385 s each on 16 vCPUs (AMD EPYC, Intel Xeon).", "r²SCAN+rVV10 single point on a slab in our DFT code, with a search for lower electronic states, 2 runs (72 to 91 atoms): 156 to 322 s each on 16 vCPUs (AMD EPYC, Intel Xeon).", "optB88-vdW single point on a slab in our DFT code, with a search for lower electronic states, 2 runs (72 to 91 atoms): 32 to 58 s each on 16 vCPUs (AMD EPYC, Intel Xeon).", "RPBE single point on a slab in our DFT code, with a search for lower electronic states, 2 runs (72 to 91 atoms): 27 to 31 s each on 16 vCPUs (AMD EPYC).", "searches for saddles and their ends with a learned potential, and not DFT (91 atoms): 38 s on one shared H100.", "rev-vdW-DF2 force constants of an adsorbate by finite differences in our DFT code, 4 runs (91 atoms): 402 to 462 s each on 16 vCPUs (AMD EPYC)."]}